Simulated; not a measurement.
{"formula": "Ca2Nb3O8", "space_group": "C2/m", "property": "phonon spectrum", "method": {"name": "harmonic phonons by finite displacements in r²SCAN", "program": "Our DFT code for the forces and phonopy 4.13 for the interpolation, with our own scripts for the force constants and sums", "known_error": "In our tests of r²SCAN, 11 of 136 crystals with a measured structure had an imaginary mode, and in 7 crystals whose lowest mode was at 20i to 73i cm⁻¹, VASP's lay within 9 cm⁻¹ of it."}, "notes": ["The force constants are from frozen waves at 8 distinct wavevectors, on a superlattice that is at least 10 Å across.", "Its magnetic state has less symmetry than its space group, as has any distortion that comes with it, which can split modes, and where it makes two kinds of one named point, the softer is listed.", "The zone's boundary is listed only where a wave doubles the cell.", "r²SCAN can invent an imaginary mode in a magnetic metal: in our test it gave a stable ferromagnet (hcp Co) a large one, in two programs.", "The k-points can move a metal's low modes far: in our tests a denser mesh raised one by half in one metal, and made a large imaginary one real in another.", "The spectrum is that of this magnetic state, and weak moments that the real metal lacks could hide an instability.", "A negative frequency is an imaginary one.", "Wavevectors q are in the reciprocal axes of the conventional cell.", "The remaining notes are on the crystal's structure and ground state.", "r²SCAN can choose the wrong magnetic order, or give one to a crystal that really has none."], "caution": "Some of these results are doubtful; see the notes after them.", "structure": {"cell": {"a": 11.697, "b": 6.112, "c": 5.213, "beta": 111.8}, "sites": [["Ca", "4i", 0.268, 0, 0.8267], ["Nb", "2a", 0, 0, 0], ["Nb", "4h", 0, 0.2837, 0.5], ["O", "4i", 0.0976, 0, 0.4156], ["O", "4i", 0.3826, 0, 0.5625], ["O", "8j", 0.1077, 0.2241, 0.8982]], "relaxed_in": "r²SCAN", "starting_structure": "a calculated one from the Open Quantum Materials Database"}, "values": {"has_imaginary_modes": true, "most_imaginary_frequency_cm-1": -141, "most_imaginary_at": "q = (1/2, 1/2, 0)", "highest_frequency_cm-1": 746, "optical_frequencies_at_gamma_cm-1": [61, 76, 119, 138, 160, 186, 202, 227, 228, 235, 244, 258, 276, 287, 300, 322, 336, 348, 349, 357, 375, 380, 394, 422, 426, 434, 451, 515, 517, 520, 530, 539, 571, 612, 689, 704], "frequencies_at_zone_boundary_cm-1": {"q = (1/2, 1/2, 0)": [-141, 81, 90, 101, 112, 122, 140, 169, 178, 202, 211, 228, 232, 247, 260, 268, 282, 287, 330, 337, 349, 356, 362, 372, 375, 404, 405, 434, 438, 469, 503, 516, 525, 541, 563, 576, 580, 692, 694], "q = (1, 0, 0)": [-75, 50, 60, 85, 121, 132, 142, 162, 179, 183, 191, 235, 235, 248, 268, 278, 287, 294, 331, 335, 338, 346, 354, 375, 388, 396, 411, 417, 444, 447, 487, 535, 535, 540, 548, 555, 598, 688, 746], "q = (1/2, 1/2, 1/2)": [-59, 87, 111, 134, 141, 151, 155, 163, 172, 192, 196, 224, 236, 258, 272, 285, 288, 314, 317, 319, 325, 356, 368, 373, 384, 395, 426, 434, 453, 472, 491, 504, 520, 540, 551, 572, 580, 685, 694], "q = (1, 0, 1/2)": [-41, 88, 95, 114, 118, 140, 155, 161, 172, 180, 219, 243, 253, 255, 258, 277, 284, 287, 329, 343, 347, 349, 351, 362, 384, 392, 409, 431, 441, 478, 491, 496, 528, 544, 548, 573, 597, 698, 720], "q = (0, 0, 1/2)": [45, 93, 101, 116, 121, 130, 149, 168, 192, 200, 210, 226, 246, 257, 273, 282, 283, 293, 334, 346, 346, 346, 349, 360, 385, 395, 421, 440, 441, 490, 500, 502, 517, 524, 568, 583, 598, 685, 692]}, "dispersion_cm-1": {"(ζ, 0, 0)": {"ζ = 0": [0, 0, 0, 61, 76, 119, 138, 160, 186, 202, 227, 228, 235, 244, 258, 276, 287, 300, 322, 336, 348, 349, 357, 375, 380, 394, 422, 426, 434, 451, 515, 517, 520, 530, 539, 571, 612, 689, 704], "ζ = 1/2*": [-18, 45, 46, 68, 101, 118, 141, 165, 173, 185, 210, 231, 240, 241, 273, 280, 283, 297, 327, 336, 343, 350, 352, 373, 385, 395, 418, 420, 441, 447, 498, 523, 533, 534, 547, 561, 605, 685, 729], "ζ = 1": [-75, 50, 60, 85, 121, 132, 142, 162, 179, 183, 191, 235, 235, 248, 268, 278, 287, 294, 331, 335, 338, 346, 354, 375, 388, 396, 411, 417, 444, 447, 487, 535, 535, 540, 548, 555, 598, 688, 746]}, "(0, ζ, 0)": {"ζ = 0": [0, 0, 0, 61, 76, 119, 138, 160, 186, 202, 227, 228, 235, 244, 258, 276, 287, 300, 322, 336, 348, 349, 357, 375, 380, 394, 422, 426, 434, 451, 515, 517, 520, 530, 539, 571, 612, 689, 704], "ζ = 1/2*": [-142, 80, 84, 108, 112, 119, 146, 163, 179, 203, 217, 223, 228, 249, 261, 268, 282, 290, 328, 337, 350, 359, 361, 371, 372, 404, 407, 435, 438, 473, 488, 525, 529, 542, 562, 569, 584, 693, 693], "ζ = 7/12*": [-143, 88, 93, 107, 116, 120, 146, 164, 176, 197, 214, 220, 228, 247, 266, 272, 286, 287, 326, 336, 347, 360, 363, 372, 373, 403, 405, 434, 437, 471, 484, 528, 533, 542, 558, 576, 577, 691, 703], "ζ = 1": [-75, 50, 60, 85, 121, 132, 142, 162, 179, 183, 191, 235, 235, 248, 268, 278, 287, 294, 331, 335, 338, 346, 354, 375, 388, 396, 411, 417, 444, 447, 487, 535, 535, 540, 548, 555, 598, 688, 746]}, "(0, 0, ζ)": {"ζ = 0": [0, 0, 0, 61, 76, 119, 138, 160, 186, 202, 227, 228, 235, 244, 258, 276, 287, 300, 322, 336, 348, 349, 357, 375, 380, 394, 422, 426, 434, 451, 515, 517, 520, 530, 539, 571, 612, 689, 704], "ζ = 1/8*": [-12, 33, 61, 73, 84, 124, 137, 162, 185, 194, 221, 234, 236, 249, 259, 277, 288, 298, 325, 336, 348, 349, 356, 371, 383, 395, 420, 424, 438, 457, 511, 516, 521, 530, 543, 570, 611, 689, 702], "ζ = 1/4*": [21, 62, 89, 95, 115, 133, 135, 171, 178, 186, 213, 235, 240, 256, 265, 278, 290, 294, 332, 336, 348, 349, 356, 363, 385, 395, 415, 427, 443, 468, 504, 517, 521, 526, 552, 572, 609, 690, 696], "ζ = 1/2": [45, 93, 101, 116, 121, 130, 149, 168, 192, 200, 210, 226, 246, 257, 273, 282, 283, 293, 334, 346, 346, 346, 349, 360, 385, 395, 421, 440, 441, 490, 500, 502, 517, 524, 568, 583, 598, 685, 692]}}, "density_of_states": {"bin_width_cm-1": 40, "percent_of_modes": [0, 2, 6, 8, 7, 7, 8, 6, 12, 8, 6, 5, 5, 8, 5, 1, 0, 5, 0], "percent_imaginary": 2.0}, "mean_frequency_cm-1": null, "zero_point_energy_meV_per_atom": null, "vibrational_entropy_J_per_K_mol_atoms": null, "isochoric_heat_capacity_J_per_K_mol_atoms": null}, "ground_state": {"method": "r²SCAN", "program": "our DFT code", "energy_above_hull_meV_per_atom": 103, "magnetic_order": "antiferromagnetic"}, "notes_on_the_results": {"notes": ["With so small a gap the electrons are smeared by 0.15 eV, as a metal's are, which can put some of them across it.", "The band gap in r²SCAN is too small for Born charges, so the LO–TO splitting is left out near Γ, and the top of each band of modes may be too low. So may the highest frequency, and any gap between the bands may be too wide or not be real.", "There are imaginary modes at 6 of the 8 wavevectors that were calculated. The lowest calculated mode is 141i cm⁻¹ at q = (1/2, 1/2, 0). It has 60% of its kinetic energy on Nb and 40% on O. O moves furthest. So the crystal, as calculated, would distort at 0 K, unless zero-point motion prevents it. Heat can make such a structure stable, which harmonic phonons can't show.", "The sums over the modes don't count as values, since they need every mode to be real. With every imaginary mode, which is 2.0% of all, taken as a real one of the same size, the sums over the zone give a mean frequency of 337 cm⁻¹, a zero-point energy of 62.6 meV per atom, and at 298 K an entropy of 20.0 and a heat capacity of 19.6 J/(K·mol of atoms). The lowest gap in the spectrum runs from 613 to 683 cm⁻¹.", "It's calculated as a metal, without LO–TO splitting, so if the real crystal has a gap, the top of each band of modes may be too low.", "The forces are those of its calculated antiferromagnetic order at 0 K.", "The dispersion's lines are in the reciprocal axes of the conventional cell, and run from Γ up to the wave that doubles the primitive cell. A point with * is interpolated, which is least sure for the lowest branches, and can make a real mode imaginary. A mode with * that lies below the lowest calculated one may be the interpolation's own error. The moments make some equivalent directions unlike. Each line is only one of those, and its indices don't say which. Without the LO–TO splitting, its longitudinal modes may be too low at ζ = 0, and any interpolated point is less sure.", "The remaining notes are on the crystal's structure and ground state.", "Without a U, the gap in r²SCAN of a compound with moments on an open d shell can be several times too narrow."]}, "run_times": {"this_property": ["Our DFT code, r²SCAN single point, 190 runs (spin-polarised): from 59 s (26 atoms, 144 k-points) to 8.5 min (52 atoms, 72 k-points) on 16 vCPUs (AMD EPYC), summing to 8.7 h.", "phonopy, phonon spectrum and thermal properties from given force constants (13 atoms): 3 s on 4 vCPUs (AMD EPYC).", "phonopy, phonon density of states from given force constants (13 atoms): 3 s on 4 vCPUs (AMD EPYC).", "phonopy, phonon dispersion from given force constants (13 atoms): 2 s on 4 vCPUs (AMD EPYC).", "Together these used 139 vCPU-hours."]}}